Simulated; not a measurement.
{"formula": "CaLaIrO6", "space_group": "P-31c", "property": "magnetic ordering temperature, exchange couplings and magnons", "method": {"name": "r²SCAN linear response, with a classical Monte Carlo", "program": "The DFT code and UppASD 6.0.2"}, "notes": ["These values belong to the calculated collinear order, which may well not be the real one, and another order would have others.", "The spins are turned slightly, with all the electrons free to relax, and the energy is mapped on E = −Σ J e·e over pairs of unit vectors, so a positive J favours parallel spins.", "The model leaves out anisotropy, which can hold a collinear order against a small gain.", "The Curie–Weiss temperature is much rougher than an ordering temperature, and can have the wrong sign where couplings compete.", "A coupling's neighbours are the number of such pairs that an atom of its first site has, on average.", "The values leave out spin–orbit coupling.", "The remaining notes are on the crystal's structure and ground state.", "Without a U, r²SCAN can turn an insulating oxide or halide with moments into a metal.", "The magnetic orders were compared without spin–orbit coupling, which is strong on Ir, and can change which is lowest.", "r²SCAN can give a metal moments that are too large, or that the real one lacks, and can choose the wrong order."], "caution": "Some of these results are doubtful; see the notes after them.", "values": {"curie_temperature_K": null, "mean_field_temperature_K": 108, "curie_weiss_temperature_K": 107, "model_keeps_the_order": false, "magnon_bandwidth_meV": null, "mean_spins_with_what_they_induce_μB": {"Ir": 2.0}, "chief_couplings": [{"pair": "Ir–Ir", "distance_Å": 5.56, "neighbours": 6, "J_meV": 3.56}, {"pair": "Ir–Ir", "distance_Å": 5.87, "neighbours": 6, "J_meV": 3.79}, {"pair": "Ir–Ir", "distance_Å": 8.08, "neighbours": 6, "J_meV": -1.05}, {"pair": "Ir–Ir", "distance_Å": 9.81, "neighbours": 6, "J_meV": -0.29}, {"pair": "Ir–Ir", "distance_Å": 9.81, "neighbours": 6, "J_meV": -0.11}, {"pair": "Ir–Ir", "distance_Å": 11.12, "neighbours": 6, "J_meV": -0.31}, {"pair": "Ir–Ir", "distance_Å": 11.29, "neighbours": 6, "J_meV": -0.49}, {"pair": "Ir–Ir", "distance_Å": 11.29, "neighbours": 6, "J_meV": 0.02}]}, "structure": {"cell": {"a": 5.559, "c": 9.825}, "sites": [["Ca", "2c", "1/3", "2/3", 0.25], ["La", "2b", 0, 0, 0], ["Ir", "2d", "2/3", "1/3", 0.25], ["O", "12i", 0.0548, 0.3855, 0.6396]], "relaxed_in": "r²SCAN", "starting_structure": "a calculated one from the Alexandria database"}, "ground_state": {"method": "r²SCAN", "program": "dft", "energy_above_hull_meV_per_atom": 109, "magnetic_order": "ferromagnetic"}, "notes_on_the_results": {"notes": ["An oxide or a halide without a gap is often a false metal, whose couplings can be far from the real crystal's.", "In this calculation it is a metal. The moment on O (0.14 μB) counts as induced, and not as a spin. Induced moments are by Hirshfeld's partitioning.", "All of one atom's couplings add up to: Ir +27.7 meV. The model fades them out between 12 and 24 Å, and each sum is of the faded ones, though the chief couplings are given whole.", "Cooled in UppASD, the model ends in a spiral with a period of about 50 Å, 0.08 meV per spin below this order. That gain is 0.6% of the cooled state's energy. In that state the Ir–Ir pairs at 5.56 Å that are parallel in this order have a mean cosine of +0.88, and the Ir–Ir pairs at 8.08 Å that are parallel in this order have a mean cosine of +0.84.", "In a classical Monte Carlo (UppASD) the cooled state orders at 43 K, against 108 K in mean field. Since that state isn't the collinear order that was calculated, only the mean-field figure, which is nearly the same for both, is given as a value.", "The response is on a k-mesh of 405 points, with a smearing of 0.1 eV.", "A metal's distant couplings converge slowly. In our test on 142 metals of up to 16 atoms, by the force theorem, a k-mesh 1.5 times as fine, with the couplings faded out by 36 Å, changed the mean-field temperature by a median 1%. It changed those stiffnesses and magnon speeds that we would give as values by a median 3%, and one in ten by over 14%, and it reversed the order's stability against small turns in 9 of the metals.", "The remaining notes are on the crystal's structure and ground state.", "The Ir ions lie on a symmetry axis and, by a rough count from the net moment, may have their d level partly filled. Uniform strains that split it led to no clearly lower state, but no run started from a Jahn–Teller distortion that alternates from ion to ion. So r²SCAN could have missed a gap that needs such a distortion, or an order of the orbitals or charges."]}, "run_times": {"this_property": ["r²SCAN single point (18 atoms, 75 k-points, spin-polarised, light settings): 11 s on 4 vCPUs (AMD EPYC).", "r²SCAN single point with exchange couplings (18 atoms, 405 k-points, spin-polarised): 4.8 min on 8 vCPUs (Intel Xeon).", "UppASD, classical Heisenberg Monte Carlo temperature scan with the model's ground state (2 spins and 430 couplings per cell, supercells of some thousands of spins): 9.4 min on 2 vCPUs (AMD EPYC).", "Together these used 58 vCPU-minutes."]}}